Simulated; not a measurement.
{"formula": "Sr2Al7Sn", "space_group": "P-4m2", "property": "Bader charges", "method": {"name": "r²SCAN, with Bader's analysis of the density", "program": "our DFT code", "known_error": "In our tests on over 100 crystals, our DFT code's and VASP's mean charges of an element differed by 0.01 e in the median, and by about 0.3 e at most, in perchlorates, where our DFT code's match a calculation with all the electrons."}, "notes": ["A Bader charge is not an oxidation state: in a salt it's usually smaller, and in an alloy it also counts how the atoms share the space.", "Our own script averages the atoms' charges, and gives any maximum of the density on a bond between two like atoms of a non-metal or metalloid to those atoms.", "Electrons between the atoms, as in an electride, count as an atom's unless the density has a maximum there.", "The values leave out spin–orbit coupling."], "values": {"mean_charges_e": {"Sr": 1.37, "Al": -0.2, "Sn": -1.34}, "mean_basin_volumes_Å3": {"Sr": 20.3, "Al": 22.7, "Sn": 34.1}}, "structure": {"cell": {"a": 4.597, "c": 11.046}, "sites": [["Sr", "2g", 0, 0.5, 0.2439], ["Al", "1a", 0, 0, 0], ["Al", "1b", 0.5, 0.5, 0], ["Al", "1c", 0.5, 0.5, 0.5], ["Al", "2g", 0, 0.5, 0.6368], ["Al", "2g", 0, 0.5, 0.8719], ["Sn", "1d", 0, 0, 0.5]], "relaxed_in": "r²SCAN", "starting_structure": "a calculated one from the Alexandria database"}, "ground_state": {"method": "r²SCAN", "program": "our DFT code", "energy_above_hull_meV_per_atom": 51, "magnetic_order": "none"}, "run_times": {"this_property": ["Our DFT code, r²SCAN single point with Bader charges (10 atoms, 384 k-points): 24 s on 4 vCPUs (AMD EPYC)."]}}